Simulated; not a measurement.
{"formula": "Pt3Ga7", "space_group": "Im-3m", "property": "vacancy", "of": {"defect": "Ga vacancy", "site": ["Ga", "12d", 0.25, 0, 0.5], "charge": 0}, "method": {"name": "r²SCAN supercell, relaxed in a fixed cell", "program": "dft", "known_error": "In 25 pure metals the vacancy's energy was 0.3 eV from the measured one on average and up to 1.1 eV off; no alloy or metallic compound was checked, and of magnetic compounds only two oxides, whose O vacancies were 0.3 and 0.9 eV too high."}, "notes": ["It is in a supercell of 80 atoms that repeats every 12.4 Å.", "In the compound the chemical potential of Ga is at most its element's, and wherever it is lower, the vacancy costs less by as much.", "An element's sites are numbered in the order in which the structure lists them.", "The values leave out spin–orbit coupling."], "values": {"formation_energy_with_its_atom_put_in_its_element_eV": 1.38, "the_same_with_no_atom_moved_eV": 1.63, "element_as": "α-Ga (space group Cmce)", "change_of_net_moment_muB": 0.0}, "structure": {"cell": {"a": 8.797}, "sites": [["Pt", "12e", 0.3412, 0, 0], ["Ga", "12d", 0.25, 0, 0.5], ["Ga", "16f", 0.1642, 0.1642, 0.1642]], "relaxed_in": "r²SCAN", "starting_structure": "a calculated one from the Materials Project"}, "ground_state": {"method": "r²SCAN", "program": "dft", "energy_above_hull_meV_per_atom": 9, "magnetic_order": "none"}, "notes_on_the_results": {"notes": ["Of the sites that DFT relaxed, the cheapest is Ga1. The energy with no atom moved is rough, since it adds the gain by relaxing as found on the relaxation's coarser k-points.", "Relaxing moves the nearest atoms: 4 Pt by 0.10 Å outwards; 4 Ga by 0.14 Å inwards.", "The final run's finer k-points raised the vacancy's energy by 0.10 eV, which is included. A learned potential (PET-OMat) gave DFT its first guesses, and found no other low minimum by pushing the atoms around this vacancy. Also relaxed: Ga2 from its first guess, 0.45 eV higher (its largest move is Ga's 0.43 Å and its shortest new contact is Ga–Ga at 3.34 Å); Ga2 from a pushed guess, 0.91 eV higher (its largest move is Pt's 1.98 Å and its shortest new contact is Ga–Pt at 2.62 Å). That comparison is only on the relaxation's coarser k-points."]}, "run_times": {"this_property": ["The learned potential PET-OMat, relaxations of a supercell with a vacancy (79 atoms, 2 defect positions): 52 s on 16 vCPUs (AMD EPYC).", "r²SCAN relaxation in a fixed cell, 5 runs (16 k-points): from 27 s (80 atoms, 4 steps) to 65 s (79 atoms, 6 steps) on 16 vCPUs, summing to 3.7 min.", "r²SCAN single point, 12 runs: from 7 s (20 atoms, 500 k-points) to 3.2 min (79 atoms, 16 k-points, spin-polarised) on 16 vCPUs, summing to 15 min.", "r²SCAN single point (20 atoms, 4×4×4 k-mesh): 18 s on 4 vCPUs (Intel Xeon).", "Together these used 5.1 vCPU-hours.", "Its runs, timed or not, include those on the perfect crystal, but not any shared ones behind its element's energy."]}}